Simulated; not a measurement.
{"formula": "K3SnBr6", "space_group": "R-3", "property": "electric field gradients and quadrupole couplings", "method": {"name": "r²SCAN+rVV10", "program": "dft", "known_error": "In our tests on 74 crystals, 83 quadrupole couplings of various elements lay typically 10% from the measured ones, and within 25% four times in five, though small ones can be far off."}, "notes": ["The gradients are for atoms at rest. Vzz is the tensor's principal value of largest size. A coupling is the size of eQVzz/h, for the isotope's tabulated quadrupole moment Q (Stone, IAEA, INDC(NDS)-0833, 2021). A site's number counts its element's sites in the structure's order.", "Spin–orbit coupling is left out, which can move the gradients at and beside Sn. In our tests it moved some heavy elements' by next to nothing, and Bi's in Bi₂Se₃ by over half."], "caution": "Some of these results are doubtful; see the notes after them.", "values": {"sites": {"K": {"Vzz_1e21_V_per_m2": 1.68, "asymmetry": 0.87, "isotope": "39K", "quadrupole_coupling_size_MHz": 2.45, "highest_NQR_line_MHz": 1.37}, "Sn1": {"Vzz_1e21_V_per_m2": 0.92, "asymmetry": 0.0}, "Sn2": {"Vzz_1e21_V_per_m2": -0.64, "asymmetry": 0.0}, "Br1": {"Vzz_1e21_V_per_m2": 9.87, "asymmetry": 0.12, "Vzz_axis": "towards a neighbouring Sn", "isotope": "79Br", "quadrupole_coupling_size_MHz": 73.7, "highest_NQR_line_MHz": 36.9}, "Br2": {"Vzz_1e21_V_per_m2": 39.8, "asymmetry": 0.06, "Vzz_axis": "towards a neighbouring Sn", "isotope": "79Br", "quadrupole_coupling_size_MHz": 297, "highest_NQR_line_MHz": 149}}}, "structure": {"cell": {"a": 12.595, "c": 16.149}, "sites": [["K", "18f", 0.0567, 0.46, 0.3804], ["Sn", "3a", 0, 0, 0], ["Sn", "3b", 0, 0, 0.5], ["Br", "18f", -0.0121, 0.1901, 0.8977], ["Br", "18f", 0.0504, 0.1882, 0.4037]], "relaxed_in": "r²SCAN+rVV10", "starting_structure": "a calculated one from the Alexandria database"}, "ground_state": {"method": "r²SCAN+rVV10", "program": "dft", "energy_above_hull_meV_per_atom": 67, "magnetic_order": "none"}, "notes_on_the_results": {"notes": ["By Löwdin's projections, Br1's p orbital along the axis of Vzz holds 1.79 electrons, and the two across it 1.93 each on average; Br2's p orbital along the axis of Vzz holds 1.57 electrons, and the two across it 1.94 each on average. These counts move charge from anions to cations, so they compare only between sites with like neighbours, and to about 0.03 electron. In our tests such counts followed large changes of a gradient, but not always those of about 10%.", "Where the asymmetry is near 1, Vzz's sign and axis say little.", "The remaining notes are on the crystal's structure and ground state.", "In r²SCAN+rVV10, a gap as narrow as this crystal's is often half the real one, or less."]}, "run_times": {"this_property": ["r²SCAN+rVV10 single point with electric field gradients (20 atoms, 54 k-points): 15 s on 16 vCPUs (Intel Xeon).", "r²SCAN+rVV10 single point (20 atoms, 54 k-points): 17 s on 16 vCPUs (Intel Xeon).", "Together these used 8.5 vCPU-minutes."]}}